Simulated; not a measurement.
{"formula": "YMgNiCu", "space_group": "F-43m", "property": "orbital make-up of the electronic states", "method": {"name": "r²SCAN, with Löwdin's projections of the states", "program": "our DFT code", "known_error": "In our tests on 61 crystals, our DFT code and VASP agreed within 0.05 eV on a centre and 1 point on a share nine times in ten, but another choice of orbitals often changes a share by 10 to 60% of itself, and typically moves a centre by 0.1 eV, or by 0.3 for an early metal's d and 0.7 for a metal's p."}, "notes": ["Our DFT code projects the states on free atoms' orbitals, made orthogonal by Löwdin's method, and our own script averages over energy, so counts and shares are approximate.", "A shell's centre is the mean energy of the middle 80% of its filled states, over all its element's atoms, and its marks are the means around their 10% and 90% points. Its count includes its share of the bonds, so a formally empty shell has one too.", "Energies are from the Fermi level, and states are counted down to −12 eV, or −17 for Y 4d. A shell may have gaps between its marks, so its centre is a mean and needn't be a level. Weight in a distant band can pull a mark far out, and the centre too.", "Densities of states are of both spins, and are converged to about 5%, except beside narrow peaks and in dips. Those at the Fermi level are averaged over about 0.1 eV, so beside a steep edge they take in its tail.", "The rest of the states lies in shells that aren't named, such as most elements' outer s, or in no orbital, as between the atoms. Most metals' empty p shells aren't projected on, so their neighbours' counts and shares take in part of that weight.", "The d shell of Y is wide enough to take in part of the neighbours' states, so its weight in the filled states and at the Fermi level can be too high."], "structure": {"cell": {"a": 6.528}, "sites": [["Y", "4a", 0, 0, 0], ["Mg", "4b", 0.5, 0.5, 0.5], ["Ni", "4c", 0.25, 0.25, 0.25], ["Cu", "4d", 0.75, 0.75, 0.75]], "relaxed_in": "r²SCAN", "starting_structure": "a calculated one from the Alexandria database"}, "values": {"filled_shells": {"Y 4d": {"electrons_per_atom": 2.7, "centre_eV": -2.13, "lower_mark_eV": -4.0, "upper_mark_eV": -0.2}, "Ni 3d": {"electrons_per_atom": 9.0, "centre_eV": -1.51, "lower_mark_eV": -2.2, "upper_mark_eV": -0.9}, "Cu 3d": {"electrons_per_atom": 9.7, "centre_eV": -3.21, "lower_mark_eV": -3.6, "upper_mark_eV": -2.6}}, "states_at_the_fermi_level_per_eV_per_atom": 0.65, "mean_states_per_eV_per_atom_in_ranges_from_the_fermi_level": {"−1.5 to 0 eV": 1.13, "−0.3 to 0 eV": 0.69, "0 to 0.3 eV": 0.65, "0 to 1.5 eV": 0.46}, "shares_at_the_fermi_level_percent": {"Y 4d": 40, "Ni 3d": 20, "Cu 3d": 3, "the rest": 36}, "states_at_the_fermi_level_per_eV_per_atom_of_its_element": {"Y 4d": 1.03, "Ni 3d": 0.53, "Cu 3d": 0.088}}, "ground_state": {"method": "r²SCAN", "program": "our DFT code", "energy_above_hull_meV_per_atom": 99, "magnetic_order": "none"}, "notes_on_the_results": {"notes": ["Within 1.5 eV of the Fermi level the density of states, per eV and atom and averaged over about 0.1 eV, is highest (5.22) at the lower end of that range. Within 1.5 eV of the Fermi level it is lowest (0.22) at +1.25 eV."]}, "run_times": {"this_property": ["Our DFT code, r²SCAN single point with density of states (4 atoms, 10×10×10 k-mesh, 17×17×17 k-mesh for the density of states): 13 s on 4 vCPUs (AMD EPYC)."]}}